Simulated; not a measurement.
{"material": "RuGa on Si(001)", "family": "metallic compounds on silicon and germanium", "design": {"semiconductor": "Si", "face": "(001)", "contact": "RuGa"}, "name": "RuGa on Si(001)", "semiconductor": "Si", "semiconductor_face": "(001)", "contact": "RuGa", "contact_structure": "relaxed from COD 1523920", "contact_space_group": "Pm-3m", "spin": "none, so any magnetic order is left out", "terminating_element": null, "segregated_element": null, "method": "Periodic cells of alternating semiconductor and contact, each with two interfaces and its own orientation of the contact, which takes the strain. The learned potential PET-MAD chose each cell's endings and arrangement. Our DFT code then relaxed all but the semiconductor's middle in r²SCAN (PAW, 480 eV). A barrier joins r²SCAN's Fermi level to the bulk's HSE06 band edges through the electrostatic potential in that middle, with spin–orbit coupling in the valence edge. It and the interface energy are means of the cell's two interfaces. The interface energy is against the bulk semiconductor and the strained contact, whose strain energy is the learned potential's, at the chemical potentials given, which are in the middle of any range that is left free, and against the pure element for any added atoms. That with no reservoir has each cell at the potentials that favour it least, of those that the two crystals allow. A relaxation has settled once its forces are under 0.12 eV/Å and the next step promises under 0.03 eV, or once they are under 0.35 eV/Å and two steps have gained under 0.03 eV.", "check_against_measurements": {"summary": "This method failed its comparison with measurements on such contacts. Against published barriers of 12 compound contacts on Si and Ge, half of them sputtered nitrides and most with one reading, it was 0.30 eV off (root mean square). The difference between two contacts was 0.36 eV off, which is worse than the 0.26 eV of predicting none, and had the right sign in only 7 of 18 pairs that differ by 0.2 eV or more. Three of the nitrides, including the worst miss, had an amorphous layer at the interface, which the calculation lacks, but it fails without them too. SiGe and interface energies are unchecked. So these values are this method's, and aren't known to be a real contact's.", "properties": {}}, "notes": ["every interface is clean and at 0 K; the search lets the outer 3 to 4 Å of each crystal mix, which for a reactive metal can take up most or all of the contact, as that may be only 11 Å thick", "the search is short and can miss the lowest arrangement, and the barriers have no image lowering or band bending", "the k-mesh is shifted to leave out the zone's centre, so states at a band's very edge aren't sampled; a negative barrier means that the Fermi level lies in the band, and its size is rough", "VASP supplied the band edges' small steps from the k-mesh to the true extrema, and the spin–orbit shift"], "caution": "Some of these results are doubtful; see the notes after them.", "electron_barrier_eV": 0.57, "hole_barrier_eV": 0.55, "hse06_band_gap_eV": 1.12, "interface_energy_J_per_m2": -0.13, "interface_energy_with_no_reservoir_J_per_m2": 0.25, "values_are": "means over the cells", "cells_without_a_result": 0, "barrier_standard_error_eV": 0.15, "barrier_standard_error_is": "from the difference between a cell's two interfaces", "chemical_potentials_against_the_elements_eV": {"Si": 0.0, "Ru": -0.32, "Ga": -0.32}, "cells": [{"contact_face": "(100)", "contact_strains_percent": [1.4, 1.4], "area_angstrom2": 74.0, "formula": "Ga32Ru43Si78", "electron_barrier_eV": 0.69, "hole_barrier_eV": 0.43, "interface_energy_J_per_m2": -0.22, "rough_electron_barriers_at_the_semiconductors_upper_and_lower_faces_from_the_field_in_its_middle_eV": [0.43, 0.94], "depth_of_the_deepest_atom_whose_bonding_differs_from_the_bulks_angstrom": 5.6, "k_mesh": [4, 4, 1], "largest_force_eV_per_angstrom": 0.077, "relaxation_settled": true, "thickest_mixed_layer_angstrom": 1.9, "contact_atoms": 75, "contact_atoms_over_3.6_angstrom_from_the_semiconductors": 40, "structure_from_the_learned_potential": {"lattice_angstrom": [[3.846, 7.693, 0.0], [-7.693, 3.846, 0.0], [2.85, 0.943, 33.838]], "species": ["Ru", "Ru", "Ru", "Ru", "Ru", "Ru", "Ru", "Ru", "Ga", "Ga", "Ga", "Ga", "Ga", "Ga", "Ga", "Ga", "Ru", "Ru", "Ru", "Ru", "Ru", "Ru", "Ru", "Ru", "Si", "Si", "Si", "Si", "Si", "Si", "Si", "Si", "Ru", "Si", "Si", "Si", "Si", "Si", "Si", "Si", "Si", "Si", "Si", "Si", "Si", "Si", "Si", "Si", "Si", "Si", "Si", "Si", "Si", "Si", "Si", "Si", "Si", "Si", "Si", "Si", "Si", "Si", "Si", "Si", "Si", "Si", "Si", "Si", "Si", "Si", "Si", "Si", "Si", "Si", "Si", "Si", "Si", "Si", "Si", "Si", "Si", "Si", "Si", "Si", "Si", "Si", "Si", "Si", "Si", "Si", "Si", "Si", "Si", "Si", "Ru", "Si", "Ru", "Si", "Si", "Si", "Si", "Si", "Si", "Si", "Si", "Ru", "Ru", "Ru", "Ru", "Ru", "Ru", "Ru", "Ru", "Ga", "Ga", "Ga", "Ga", "Ga", "Ga", "Ga", "Ga", "Ru", "Ru", "Ru", "Ru", "Ru", "Ru", "Ru", "Ru", "Ga", "Ga", "Ga", "Ga", "Ga", "Ga", "Ga", "Ga", "Ru", "Ru", "Ru", "Ru", "Ru", "Ru", "Ru", "Ru", "Ga", "Ga", "Ga", "Ga", "Ga", "Ga", "Ga", "Ga"], "cartesian_positions_angstrom": [[-1.178, 4.52, -13.81], [1.724, 5.46, -13.806], [-3.118, 0.656, -13.801], [-4.07, 3.547, -13.794], [-5.001, 6.438, -13.759], [-0.206, 1.615, -13.802], [-2.135, 7.4, -13.671], [-6.943, 2.568, -13.704], [-2.147, 2.577, -12.444], [0.78, 3.543, -12.427], [-0.192, 6.429, -12.394], [-1.19, -0.31, -12.416], [-3.106, 5.478, -12.362], [-5.034, 1.635, -12.345], [-5.978, 4.512, -12.392], [-4.051, 8.348, -12.309], [1.753, 5.508, -10.73], [-1.149, 4.496, -10.819], [-3.139, 0.668, -10.743], [-4.051, 3.58, -10.732], [-4.96, 6.426, -10.626], [-0.24, 1.587, -10.769], [-2.144, 7.385, -10.228], [-6.98, 2.573, -10.434], [0.644, 3.467, -9.655], [-2.122, 2.599, -9.534], [-0.178, 6.305, -9.539], [-1.283, -0.158, -9.537], [-4.821, 1.704, -9.5], [-5.965, 4.606, -9.536], [-2.974, 5.277, -9.369], [-4.243, 8.285, -9.333], [-5.718, 7.106, -7.767], [-6.498, 2.569, -8.06], [-1.952, 7.916, -7.658], [1.992, 7.596, -7.282], [-2.057, 3.92, -7.546], [1.426, 5.484, -8.066], [-5.712, 4.694, -7.155], [-0.066, 7.734, -6.169], [-3.837, 3.851, -6.058], [-3.922, 7.657, -6.215], [-7.63, 3.831, -6.049], [0.091, 3.822, -6.286], [0.0, 9.616, -4.76], [-3.846, 5.77, -4.76], [-3.846, 9.616, -4.76], [0.0, 1.923, -4.76], [0.0, 5.77, -4.76], [1.923, 5.77, -3.4], [-1.923, 1.923, -3.4], [-1.923, 5.77, -3.4], [-1.923, 9.616, -3.4], [-5.77, 5.77, -3.4], [1.923, 7.693, -2.04], [-1.923, 3.846, -2.04], [-1.923, 7.693, -2.04], [-5.77, 3.846, -2.04], [-5.77, 7.693, -2.04], [-3.846, 7.693, -0.68], [-7.693, 3.846, -0.68], [0.0, 3.846, -0.68], [0.0, 7.693, -0.68], [-3.846, 3.846, -0.68], [-3.846, 9.616, 0.68], [0.0, 1.923, 0.68], [0.0, 5.77, 0.68], [0.0, 9.616, 0.68], [-3.846, 5.77, 0.68], [-1.923, 5.77, 2.04], [-1.923, 9.616, 2.04], [-5.77, 5.77, 2.04], [1.923, 5.77, 2.04], [-1.923, 1.923, 2.04], [-1.923, 7.693, 3.4], [-5.77, 3.846, 3.4], [-5.77, 7.693, 3.4], [1.923, 7.693, 3.4], [-1.923, 3.846, 3.4], [0.0, 3.846, 4.76], [0.0, 7.693, 4.76], [-3.846, 3.846, 4.76], [-3.846, 7.693, 4.76], [-3.846, 11.539, 4.76], [-2.0, 2.661, 7.442], [0.042, 5.778, 6.13], [-0.023, 9.677, 6.162], [-3.77, 5.715, 6.068], [-3.758, 9.627, 6.167], [-0.088, 1.912, 6.177], [2.085, 6.192, 7.518], [-1.884, 9.885, 7.592], [-2.091, 5.072, 7.601], [2.277, 3.775, 8.384], [0.354, 0.047, 8.16], [-5.748, 5.569, 7.31], [0.2, 5.085, 8.427], [1.808, 0.633, 9.828], [-5.076, 1.578, 9.805], [-1.337, -0.36, 9.846], [-2.157, 2.53, 9.798], [-0.302, 6.618, 9.961], [-3.048, 5.44, 9.801], [-3.932, 8.361, 9.942], [0.605, 3.425, 10.041], [-6.988, 2.597, 10.978], [-4.064, 3.523, 10.965], [-3.137, 0.698, 11.04], [-1.219, 4.497, 11.05], [-0.253, 1.511, 10.984], [-2.176, 7.382, 11.114], [1.647, 5.448, 11.055], [-5.028, 6.415, 10.947], [-2.157, 2.585, 12.719], [-5.056, 1.631, 12.724], [-5.99, 4.488, 12.695], [-1.227, -0.34, 12.721], [-0.235, 6.409, 12.763], [-4.109, 8.361, 12.73], [-3.132, 5.431, 12.718], [0.715, 3.523, 12.742], [-6.971, 2.577, 14.093], [-3.129, 0.658, 14.126], [-4.091, 3.528, 14.126], [-2.173, 7.378, 14.129], [-0.242, 1.593, 14.077], [-1.21, 4.488, 14.128], [1.68, 5.45, 14.127], [-5.048, 6.41, 14.081], [-4.088, 8.336, 15.619], [-3.131, 5.454, 15.624], [-0.247, 6.423, 15.632], [0.715, 3.519, 15.615], [-6.016, 4.493, 15.61], [-5.052, 1.603, 15.628], [-2.167, 2.562, 15.626], [-1.209, -0.314, 15.618], [-5.054, 6.412, 17.069], [-4.093, 3.527, 17.11], [-1.209, 4.49, 17.086], [-0.248, 1.604, 17.072], [-6.974, 2.567, 17.071], [-2.166, 7.376, 17.106], [-3.131, 0.645, 17.129], [1.676, 5.452, 17.077], [-4.092, 8.333, 18.542], [-3.134, 5.448, 18.556], [-0.244, 6.417, 18.566], [0.715, 3.526, 18.541], [-6.014, 4.488, 18.548], [-5.043, 1.606, 18.574], [-2.179, 2.567, 18.565], [-1.207, -0.32, 18.55]]}, "structure_relaxed_in_r2scan": {"lattice_angstrom": [[3.846, 7.693, 0.0], [-7.693, 3.846, 0.0], [2.818, 0.874, 33.801]], "species": ["Ru", "Ru", "Ru", "Ru", "Ru", "Ru", "Ru", "Ru", "Ga", "Ga", "Ga", "Ga", "Ga", "Ga", "Ga", "Ga", "Ru", "Ru", "Ru", "Ru", "Ru", "Ru", "Ru", "Ru", "Si", "Si", "Si", "Si", "Si", "Si", "Si", "Si", "Ru", "Si", "Si", "Si", "Si", "Si", "Si", "Si", "Si", "Si", "Si", "Si", "Si", "Si", "Si", "Si", "Si", "Si", "Si", "Si", "Si", "Si", "Si", "Si", "Si", "Si", "Si", "Si", "Si", "Si", "Si", "Si", "Si", "Si", "Si", "Si", "Si", "Si", "Si", "Si", "Si", "Si", "Si", "Si", "Si", "Si", "Si", "Si", "Si", "Si", "Si", "Si", "Si", "Si", "Si", "Si", "Si", "Si", "Si", "Si", "Si", "Si", "Ru", "Si", "Ru", "Si", "Si", "Si", "Si", "Si", "Si", "Si", "Si", "Ru", "Ru", "Ru", "Ru", "Ru", "Ru", "Ru", "Ru", "Ga", "Ga", "Ga", "Ga", "Ga", "Ga", "Ga", "Ga", "Ru", "Ru", "Ru", "Ru", "Ru", "Ru", "Ru", "Ru", "Ga", "Ga", "Ga", "Ga", "Ga", "Ga", "Ga", "Ga", "Ru", "Ru", "Ru", "Ru", "Ru", "Ru", "Ru", "Ru", "Ga", "Ga", "Ga", "Ga", "Ga", "Ga", "Ga", "Ga"], "cartesian_positions_angstrom": [[-1.145, 4.586, -13.809], [1.756, 5.534, -13.798], [-3.072, 0.733, -13.788], [-4.033, 3.617, -13.785], [-4.971, 6.508, -13.75], [-0.174, 1.69, -13.777], [-2.1, 7.469, -13.614], [-6.904, 2.649, -13.683], [-2.112, 2.65, -12.401], [0.816, 3.62, -12.411], [-0.144, 6.512, -12.369], [-1.148, -0.231, -12.381], [-3.08, 5.549, -12.339], [-4.996, 1.713, -12.315], [-5.94, 4.584, -12.35], [-4.014, 8.436, -12.289], [1.821, 5.589, -10.709], [-1.111, 4.606, -10.85], [-3.099, 0.748, -10.719], [-3.999, 3.672, -10.728], [-4.921, 6.523, -10.657], [-0.191, 1.695, -10.743], [-2.12, 7.452, -10.229], [-6.917, 2.725, -10.503], [0.696, 3.608, -9.719], [-2.085, 2.708, -9.533], [-0.146, 6.37, -9.506], [-1.233, -0.073, -9.507], [-4.799, 1.805, -9.518], [-5.883, 4.712, -9.487], [-2.902, 5.325, -9.329], [-4.198, 8.377, -9.296], [-5.762, 7.019, -7.795], [-6.553, 2.527, -8.103], [-1.985, 7.931, -7.661], [2.02, 7.548, -7.267], [-2.039, 3.943, -7.501], [1.435, 5.449, -8.042], [-5.728, 4.637, -7.127], [-0.057, 7.741, -6.183], [-3.835, 3.836, -6.047], [-3.942, 7.612, -6.245], [-7.64, 3.85, -5.996], [0.081, 3.807, -6.28], [0.0, 9.616, -4.76], [-3.846, 5.77, -4.76], [-3.846, 9.616, -4.76], [0.0, 1.923, -4.76], [0.0, 5.77, -4.76], [1.923, 5.77, -3.4], [-1.923, 1.923, -3.4], [-1.923, 5.77, -3.4], [-1.923, 9.616, -3.4], [-5.77, 5.77, -3.4], [1.923, 7.693, -2.04], [-1.923, 3.846, -2.04], [-1.923, 7.693, -2.04], [-5.77, 3.846, -2.04], [-5.77, 7.693, -2.04], [-3.846, 7.693, -0.68], [-7.693, 3.846, -0.68], [0.0, 3.846, -0.68], [0.0, 7.693, -0.68], [-3.846, 3.846, -0.68], [-3.846, 9.616, 0.68], [0.0, 1.923, 0.68], [0.0, 5.77, 0.68], [0.0, 9.616, 0.68], [-3.846, 5.77, 0.68], [-1.923, 5.77, 2.04], [-1.923, 9.616, 2.04], [-5.77, 5.77, 2.04], [1.923, 5.77, 2.04], [-1.923, 1.923, 2.04], [-1.923, 7.693, 3.4], [-5.77, 3.846, 3.4], [-5.77, 7.693, 3.4], [1.923, 7.693, 3.4], [-1.923, 3.846, 3.4], [0.0, 3.846, 4.76], [0.0, 7.693, 4.76], [-3.846, 3.846, 4.76], [-3.846, 7.693, 4.76], [-3.846, 11.539, 4.76], [-1.969, 2.72, 7.462], [0.052, 5.774, 6.134], [0.006, 9.694, 6.174], [-3.784, 5.721, 6.052], [-3.747, 9.622, 6.174], [-0.09, 1.922, 6.177], [2.077, 6.156, 7.52], [-1.866, 9.868, 7.6], [-2.112, 5.14, 7.615], [2.284, 3.763, 8.389], [0.394, 0.08, 8.152], [-5.743, 5.575, 7.296], [0.192, 5.058, 8.441], [1.808, 0.632, 9.851], [-5.069, 1.586, 9.798], [-1.329, -0.354, 9.828], [-2.179, 2.524, 9.802], [-0.329, 6.602, 9.968], [-3.048, 5.455, 9.807], [-3.944, 8.354, 9.959], [0.594, 3.405, 10.067], [-7.003, 2.604, 10.96], [-4.071, 3.519, 10.989], [-3.143, 0.689, 11.03], [-1.226, 4.489, 11.059], [-0.27, 1.505, 10.992], [-2.182, 7.397, 11.117], [1.64, 5.45, 11.042], [-5.044, 6.413, 10.954], [-2.15, 2.584, 12.709], [-5.052, 1.629, 12.71], [-5.986, 4.493, 12.694], [-1.234, -0.351, 12.708], [-0.228, 6.403, 12.748], [-4.108, 8.372, 12.72], [-3.127, 5.434, 12.712], [0.714, 3.522, 12.745], [-6.961, 2.578, 14.072], [-3.128, 0.662, 14.118], [-4.086, 3.526, 14.125], [-2.163, 7.377, 14.124], [-0.245, 1.584, 14.067], [-1.212, 4.49, 14.124], [1.682, 5.447, 14.119], [-5.036, 6.419, 14.06], [-4.074, 8.332, 15.592], [-3.131, 5.462, 15.604], [-0.245, 6.43, 15.609], [0.718, 3.511, 15.589], [-6.007, 4.501, 15.584], [-5.047, 1.604, 15.607], [-2.164, 2.558, 15.607], [-1.208, -0.306, 15.593], [-5.047, 6.412, 17.055], [-4.09, 3.529, 17.099], [-1.208, 4.493, 17.063], [-0.243, 1.607, 17.054], [-6.971, 2.573, 17.04], [-2.155, 7.383, 17.106], [-3.127, 0.647, 17.14], [1.686, 5.455, 17.028], [-4.097, 8.336, 18.536], [-3.134, 5.451, 18.558], [-0.234, 6.415, 18.562], [0.723, 3.534, 18.535], [-6.006, 4.495, 18.547], [-5.032, 1.613, 18.58], [-2.177, 2.567, 18.57], [-1.209, -0.318, 18.55]]}}, {"contact_face": "(100)", "contact_strains_percent": [0.6, 0.6], "area_angstrom2": 118.4, "formula": "Ga52Ru69Si143", "electron_barrier_eV": 0.46, "hole_barrier_eV": 0.66, "interface_energy_J_per_m2": -0.04, "rough_electron_barriers_at_the_semiconductors_upper_and_lower_faces_from_the_field_in_its_middle_eV": [0.3, 0.62], "depth_of_the_deepest_atom_whose_bonding_differs_from_the_bulks_angstrom": 6.8, "k_mesh": [4, 4, 1], "largest_force_eV_per_angstrom": 0.077, "relaxation_settled": true, "thickest_mixed_layer_angstrom": 2.4, "contact_atoms": 121, "contact_atoms_over_3.6_angstrom_from_the_semiconductors": 65, "structure_from_the_learned_potential": {"lattice_angstrom": [[7.693, 7.693, 0.0], [-7.693, 7.693, 0.0], [0.86, 4.121, 36.682]], "species": ["Ru", "Ru", "Ru", "Ru", "Ru", "Ru", "Ru", "Ru", "Ru", "Ru", "Ru", "Ru", "Ru", "Ga", "Ga", "Ga", "Ga", "Ga", "Ga", "Ga", "Ga", "Ga", "Ga", "Ga", "Ga", "Ga", "Ru", "Ru", "Ru", "Ru", "Ru", "Ru", "Ru", "Ru", "Ru", "Ru", "Ru", "Ru", "Ru", "Si", "Si", "Si", "Si", "Si", "Si", "Si", "Si", "Si", "Si", "Si", "Si", "Si", "Si", "Ru", "Si", "Ru", "Si", "Si", "Si", "Si", "Si", "Si", "Si", "Si", "Si", "Si", "Si", "Si", "Si", "Si", "Si", "Si", "Si", "Si", "Si", "Si", "Si", "Si", "Si", "Si", "Si", "Si", "Si", "Si", "Si", "Si", "Si", "Si", "Si", "Si", "Si", "Si", "Si", "Si", "Si", "Si", "Si", "Si", "Si", "Si", "Si", "Si", "Si", "Si", "Si", "Si", "Si", "Si", "Si", "Si", "Si", "Si", "Si", "Si", "Si", "Si", "Si", "Si", "Si", "Si", "Si", "Si", "Si", "Si", "Si", "Si", "Si", "Si", "Si", "Si", "Si", "Si", "Si", "Si", "Si", "Si", "Si", "Si", "Si", "Si", "Si", "Si", "Si", "Si", "Si", "Si", "Si", "Si", "Si", "Si", "Si", "Si", "Si", "Si", "Si", "Si", "Si", "Si", "Si", "Si", "Si", "Si", "Si", "Ru", "Si", "Si", "Si", "Ru", "Si", "Si", "Si", "Si", "Si", "Si", "Si", "Si", "Si", "Si", "Si", "Si", "Si", "Si", "Si", "Si", "Si", "Si", "Ru", "Ru", "Ru", "Ru", "Ru", "Ru", "Ru", "Ru", "Ru", "Ru", "Ru", "Ru", "Ru", "Ga", "Ga", "Ga", "Ga", "Ga", "Ga", "Ga", "Ga", "Ga", "Ga", "Ga", "Ga", "Ga", "Ru", "Ru", "Ru", "Ru", "Ru", "Ru", "Ru", "Ru", "Ru", "Ru", "Ru", "Ru", "Ru", "Ga", "Ga", "Ga", "Ga", "Ga", "Ga", "Ga", "Ga", "Ga", "Ga", "Ga", "Ga", "Ga", "Ru", "Ru", "Ru", "Ru", "Ru", "Ru", "Ru", "Ru", "Ru", "Ru", "Ru", "Ru", "Ru", "Ga", "Ga", "Ga", "Ga", "Ga", "Ga", "Ga", "Ga", "Ga", "Ga", "Ga", "Ga", "Ga"], "cartesian_positions_angstrom": [[-1.686, 6.366, -15.636], [-2.304, 9.35, -15.651], [-1.115, 3.412, -15.588], [-4.681, 5.772, -15.638], [0.664, 9.928, -15.619], [4.785, 4.645, -15.564], [-0.55, 0.462, -15.568], [1.838, 4.029, -15.571], [3.621, 10.502, -15.572], [-5.277, 8.756, -15.631], [0.048, 12.904, -15.57], [1.27, 6.97, -15.56], [4.199, 7.566, -15.54], [-3.48, 7.549, -14.287], [-0.52, 8.149, -14.237], [-4.086, 10.55, -14.224], [-2.884, 4.594, -14.212], [-1.135, 11.139, -14.216], [0.096, 5.182, -14.162], [1.828, 11.692, -14.211], [0.64, 2.24, -14.174], [5.383, 9.326, -14.126], [-6.456, 6.988, -14.208], [5.965, 6.404, -14.108], [2.43, 8.737, -14.124], [3.008, 5.818, -14.084], [-2.33, 9.365, -12.66], [-1.676, 6.316, -12.623], [0.629, 9.952, -12.554], [-1.123, 3.39, -12.473], [-4.704, 5.756, -12.62], [4.74, 4.667, -12.405], [-0.562, 0.48, -12.385], [3.648, 10.526, -12.417], [1.896, 3.994, -12.386], [-5.266, 8.797, -12.594], [1.198, 7.016, -12.345], [0.047, 12.975, -12.401], [4.129, 7.617, -12.247], [-0.668, 8.257, -11.43], [-6.37, 7.084, -11.373], [0.078, 5.046, -11.32], [-3.459, 7.436, -11.606], [-2.89, 4.64, -11.319], [1.85, 11.627, -11.372], [-1.11, 11.16, -11.448], [0.671, 2.243, -11.289], [-3.936, 10.46, -11.277], [5.853, 6.404, -11.168], [5.436, 9.383, -11.124], [2.388, 8.899, -11.152], [2.918, 5.817, -11.088], [0.581, 13.029, -9.928], [-0.728, 6.602, -9.795], [-5.036, 8.563, -9.992], [-2.682, 8.698, -9.812], [1.582, 5.882, -9.016], [-2.78, 5.435, -9.068], [-0.32, 8.805, -8.956], [-1.472, 13.681, -8.834], [-1.499, 1.931, -8.812], [0.966, 2.021, -8.781], [1.914, 9.485, -8.817], [-5.198, 5.742, -8.612], [-1.697, 10.739, -9.288], [-1.932, 7.536, -7.701], [-5.779, 7.724, -7.474], [1.76, 3.933, -7.623], [5.884, 7.794, -7.44], [-2.025, 3.816, -7.518], [2.019, 7.607, -7.446], [1.977, 11.457, -7.448], [0.047, -0.012, -6.058], [-0.075, 3.895, -6.148], [3.84, 11.489, -6.067], [-3.809, 7.711, -6.17], [-3.964, 11.556, -6.197], [3.923, 7.68, -6.116], [-0.002, 7.698, -6.171], [0.012, 11.553, -6.122], [-1.954, 11.9, -7.38], [0.0, 1.923, -4.76], [0.0, 5.77, -4.76], [-3.846, 5.77, -4.76], [-3.846, 9.616, -4.76], [3.846, 5.77, -4.76], [3.846, 9.616, -4.76], [0.0, 9.616, -4.76], [0.0, 13.462, -4.76], [-5.77, 5.77, -3.4], [1.923, 1.923, -3.4], [-1.923, 1.923, -3.4], [-1.923, 5.77, -3.4], [-1.923, 9.616, -3.4], [5.77, 5.77, -3.4], [1.923, 5.77, -3.4], [1.923, 9.616, -3.4], [-5.77, 7.693, -2.04], [1.923, 3.846, -2.04], [-1.923, 3.846, -2.04], [-1.923, 7.693, -2.04], [-1.923, 11.539, -2.04], [5.77, 7.693, -2.04], [1.923, 7.693, -2.04], [1.923, 11.539, -2.04], [3.846, 11.539, -0.68], [-3.846, 7.693, -0.68], [0.0, 0.0, -0.68], [0.0, 3.846, -0.68], [0.0, 7.693, -0.68], [0.0, 11.539, -0.68], [3.846, 3.846, -0.68], [3.846, 7.693, -0.68], [-3.846, 5.77, 0.68], [-3.846, 9.616, 0.68], [0.0, 1.923, 0.68], [0.0, 5.77, 0.68], [0.0, 9.616, 0.68], [0.0, 13.462, 0.68], [3.846, 5.77, 0.68], [3.846, 9.616, 0.68], [-1.923, 1.923, 2.04], [-1.923, 5.77, 2.04], [1.923, 13.462, 2.04], [-5.77, 9.616, 2.04], [1.923, 5.77, 2.04], [1.923, 9.616, 2.04], [-1.923, 9.616, 2.04], [5.77, 5.77, 2.04], [-1.923, 3.846, 3.4], [-1.923, 7.693, 3.4], [-5.77, 7.693, 3.4], [1.923, 3.846, 3.4], [1.923, 7.693, 3.4], [1.923, 11.539, 3.4], [-1.923, 11.539, 3.4], [5.77, 7.693, 3.4], [0.0, 0.0, 4.76], [0.0, 3.846, 4.76], [-3.846, 3.846, 4.76], [-3.846, 7.693, 4.76], [3.846, 3.846, 4.76], [3.846, 7.693, 4.76], [0.0, 7.693, 4.76], [0.0, 11.539, 4.76], [-6.111, 8.003, 6.983], [-0.133, 1.953, 6.19], [-0.071, 5.761, 6.122], [-3.832, 5.748, 6.157], [-3.82, 9.647, 6.18], [3.838, 5.746, 6.13], [3.915, 9.603, 6.129], [0.092, 9.641, 6.071], [0.016, 13.442, 6.095], [1.879, 5.164, 7.278], [1.91, 2.736, 7.307], [5.796, 5.78, 7.385], [-1.79, 9.796, 7.402], [1.999, 9.609, 7.463], [1.898, 13.249, 7.525], [5.65, 9.688, 7.766], [-2.165, 5.616, 7.839], [-6.116, 7.12, 9.295], [0.063, 6.049, 8.616], [-1.424, 7.989, 8.755], [-1.542, 11.689, 8.794], [5.712, 7.596, 8.779], [0.245, 1.505, 8.708], [1.289, 8.041, 9.004], [2.331, 11.325, 9.03], [-2.953, 3.724, 9.135], [0.739, 3.861, 9.281], [-3.58, 7.031, 9.382], [0.023, 12.202, 10.626], [-4.398, 5.25, 10.71], [3.883, 9.786, 10.73], [-1.166, 5.843, 10.797], [4.543, 7.021, 10.779], [7.206, 7.646, 10.782], [1.356, 6.285, 10.82], [-0.817, 2.656, 10.822], [-2.652, 11.733, 10.834], [-4.88, 8.305, 10.914], [0.68, 9.245, 10.873], [-1.903, 8.72, 10.942], [2.284, 3.474, 10.907], [2.002, 11.13, 11.578], [-2.589, 4.004, 11.654], [2.628, 8.12, 11.801], [-3.174, 6.918, 11.928], [1.41, 14.077, 11.654], [-3.738, 9.945, 12.04], [3.294, 5.277, 11.963], [0.942, 1.585, 11.988], [-1.466, 13.494, 12.042], [0.352, 4.475, 12.09], [-0.873, 10.517, 12.122], [5.595, 8.78, 12.137], [-0.252, 7.502, 12.304], [-4.407, 5.173, 13.579], [3.84, 9.926, 13.632], [0.336, 12.304, 13.625], [-4.977, 8.128, 13.693], [-1.443, 5.729, 13.724], [0.926, 9.333, 13.711], [7.428, 7.548, 13.687], [2.12, 3.413, 13.735], [-0.852, 2.807, 13.724], [4.474, 6.964, 13.724], [-2.614, 11.727, 13.751], [1.526, 6.338, 13.75], [-2.023, 8.721, 13.798], [2.111, 11.121, 14.994], [-2.656, 3.983, 15.031], [2.697, 8.158, 15.065], [-3.233, 6.926, 15.076], [-6.172, 6.349, 15.01], [-3.805, 9.922, 15.108], [0.935, 1.611, 15.084], [3.296, 5.195, 15.111], [0.324, 4.57, 15.152], [-0.83, 10.526, 15.152], [-1.423, 13.479, 15.134], [5.648, 8.741, 15.146], [-0.255, 7.536, 15.228], [-1.463, 5.752, 16.629], [-2.047, 8.724, 16.635], [-4.992, 8.13, 16.606], [2.105, 3.397, 16.632], [1.525, 6.361, 16.643], [0.941, 9.333, 16.624], [0.353, 12.289, 16.604], [-2.624, 11.69, 16.63], [4.474, 6.967, 16.625], [3.872, 9.921, 16.607], [-4.407, 5.174, 16.593], [7.443, 7.558, 16.61], [-0.859, 2.808, 16.625], [-0.264, 7.543, 18.132], [-0.846, 10.504, 18.097], [-3.812, 9.907, 18.091], [3.292, 5.181, 18.09], [2.7, 8.142, 18.092], [2.114, 11.101, 18.076], [-6.175, 6.364, 18.058], [-1.438, 13.47, 18.087], [5.656, 8.736, 18.118], [-2.634, 3.992, 18.091], [-3.223, 6.944, 18.095], [0.921, 1.627, 18.095], [0.323, 4.586, 18.117], [-1.454, 5.76, 19.593], [-2.041, 8.716, 19.575], [-5.003, 8.127, 19.567], [2.096, 3.403, 19.571], [1.514, 6.365, 19.582], [0.939, 9.322, 19.575], [0.348, 12.279, 19.557], [-2.625, 11.684, 19.555], [4.472, 6.969, 19.574], [3.88, 9.92, 19.587], [-4.403, 5.172, 19.579], [7.436, 7.558, 19.571], [-0.859, 2.818, 19.59]]}, "structure_relaxed_in_r2scan": {"lattice_angstrom": [[7.693, 7.693, 0.0], [-7.693, 7.693, 0.0], [0.88, 4.117, 36.682]], "species": ["Ru", "Ru", "Ru", "Ru", "Ru", "Ru", "Ru", "Ru", "Ru", "Ru", "Ru", "Ru", "Ru", "Ga", "Ga", "Ga", "Ga", "Ga", "Ga", "Ga", "Ga", "Ga", "Ga", "Ga", "Ga", "Ga", "Ru", "Ru", "Ru", "Ru", "Ru", "Ru", "Ru", "Ru", "Ru", "Ru", "Ru", "Ru", "Ru", "Si", "Si", "Si", "Si", "Si", "Si", "Si", "Si", "Si", "Si", "Si", "Si", "Si", "Si", "Ru", "Si", "Ru", "Si", "Si", "Si", "Si", "Si", "Si", "Si", "Si", "Si", "Si", "Si", "Si", "Si", "Si", "Si", "Si", "Si", "Si", "Si", "Si", "Si", "Si", "Si", "Si", "Si", "Si", "Si", "Si", "Si", "Si", "Si", "Si", "Si", "Si", "Si", "Si", "Si", "Si", "Si", "Si", "Si", "Si", "Si", "Si", "Si", "Si", "Si", "Si", "Si", "Si", "Si", "Si", "Si", "Si", "Si", "Si", "Si", "Si", "Si", "Si", "Si", "Si", "Si", "Si", "Si", "Si", "Si", "Si", "Si", "Si", "Si", "Si", "Si", "Si", "Si", "Si", "Si", "Si", "Si", "Si", "Si", "Si", "Si", "Si", "Si", "Si", "Si", "Si", "Si", "Si", "Si", "Si", "Si", "Si", "Si", "Si", "Si", "Si", "Si", "Si", "Si", "Si", "Si", "Si", "Si", "Si", "Si", "Ru", "Si", "Si", "Si", "Ru", "Si", "Si", "Si", "Si", "Si", "Si", "Si", "Si", "Si", "Si", "Si", "Si", "Si", "Si", "Si", "Si", "Si", "Si", "Ru", "Ru", "Ru", "Ru", "Ru", "Ru", "Ru", "Ru", "Ru", "Ru", "Ru", "Ru", "Ru", "Ga", "Ga", "Ga", "Ga", "Ga", "Ga", "Ga", "Ga", "Ga", "Ga", "Ga", "Ga", "Ga", "Ru", "Ru", "Ru", "Ru", "Ru", "Ru", "Ru", "Ru", "Ru", "Ru", "Ru", "Ru", "Ru", "Ga", "Ga", "Ga", "Ga", "Ga", "Ga", "Ga", "Ga", "Ga", "Ga", "Ga", "Ga", "Ga", "Ru", "Ru", "Ru", "Ru", "Ru", "Ru", "Ru", "Ru", "Ru", "Ru", "Ru", "Ru", "Ru", "Ga", "Ga", "Ga", "Ga", "Ga", "Ga", "Ga", "Ga", "Ga", "Ga", "Ga", "Ga", "Ga"], "cartesian_positions_angstrom": [[-1.694, 6.377, -15.613], [-2.307, 9.359, -15.625], [-1.122, 3.429, -15.575], [-4.678, 5.785, -15.626], [0.66, 9.943, -15.614], [4.793, 4.653, -15.549], [-0.553, 0.476, -15.54], [1.841, 4.039, -15.576], [3.618, 10.508, -15.547], [-5.278, 8.764, -15.616], [0.061, 12.92, -15.542], [1.273, 6.983, -15.546], [4.2, 7.566, -15.533], [-3.484, 7.56, -14.266], [-0.519, 8.156, -14.221], [-4.088, 10.564, -14.206], [-2.891, 4.6, -14.182], [-1.128, 11.153, -14.201], [0.1, 5.189, -14.15], [1.834, 11.704, -14.191], [0.638, 2.26, -14.158], [5.373, 9.322, -14.097], [-6.449, 7.004, -14.174], [5.966, 6.41, -14.081], [2.433, 8.738, -14.096], [3.007, 5.833, -14.064], [-2.319, 9.382, -12.646], [-1.669, 6.319, -12.614], [0.635, 9.962, -12.563], [-1.137, 3.39, -12.471], [-4.687, 5.759, -12.598], [4.723, 4.684, -12.403], [-0.562, 0.482, -12.384], [3.655, 10.509, -12.395], [1.87, 4.019, -12.408], [-5.245, 8.82, -12.598], [1.184, 7.026, -12.35], [0.053, 12.99, -12.397], [4.125, 7.612, -12.236], [-0.65, 8.29, -11.434], [-6.362, 7.101, -11.334], [0.061, 5.039, -11.302], [-3.433, 7.443, -11.594], [-2.894, 4.634, -11.294], [1.862, 11.629, -11.386], [-1.112, 11.18, -11.446], [0.667, 2.252, -11.3], [-3.968, 10.493, -11.301], [5.871, 6.418, -11.155], [5.447, 9.37, -11.096], [2.366, 8.893, -11.14], [2.901, 5.819, -11.07], [0.645, 12.957, -9.89], [-0.724, 6.634, -9.809], [-5.018, 8.567, -10.032], [-2.647, 8.729, -9.803], [1.557, 5.868, -9.024], [-2.757, 5.369, -9.051], [-0.345, 8.778, -8.846], [-1.412, 13.681, -8.839], [-1.49, 1.915, -8.81], [0.963, 1.995, -8.767], [1.879, 9.476, -8.826], [-5.151, 5.775, -8.596], [-1.666, 10.731, -9.269], [-1.933, 7.443, -7.713], [-5.782, 7.749, -7.446], [1.76, 3.929, -7.633], [5.895, 7.782, -7.434], [-2.024, 3.779, -7.5], [2.015, 7.582, -7.449], [1.972, 11.463, -7.452], [0.046, -0.012, -6.042], [-0.066, 3.89, -6.145], [3.832, 11.486, -6.061], [-3.802, 7.716, -6.166], [-3.979, 11.554, -6.19], [3.922, 7.677, -6.119], [0.003, 7.703, -6.164], [0.01, 11.552, -6.127], [-1.969, 11.908, -7.382], [0.0, 1.923, -4.76], [0.0, 5.77, -4.76], [-3.846, 5.77, -4.76], [-3.846, 9.616, -4.76], [3.846, 5.77, -4.76], [3.846, 9.616, -4.76], [0.0, 9.616, -4.76], [0.0, 13.462, -4.76], [-5.77, 5.77, -3.4], [1.923, 1.923, -3.4], [-1.923, 1.923, -3.4], [-1.923, 5.77, -3.4], [-1.923, 9.616, -3.4], [5.77, 5.77, -3.4], [1.923, 5.77, -3.4], [1.923, 9.616, -3.4], [-5.77, 7.693, -2.04], [1.923, 3.846, -2.04], [-1.923, 3.846, -2.04], [-1.923, 7.693, -2.04], [-1.923, 11.539, -2.04], [5.77, 7.693, -2.04], [1.923, 7.693, -2.04], [1.923, 11.539, -2.04], [3.846, 11.539, -0.68], [-3.846, 7.693, -0.68], [0.0, 0.0, -0.68], [0.0, 3.846, -0.68], [0.0, 7.693, -0.68], [0.0, 11.539, -0.68], [3.846, 3.846, -0.68], [3.846, 7.693, -0.68], [-3.846, 5.77, 0.68], [-3.846, 9.616, 0.68], [0.0, 1.923, 0.68], [0.0, 5.77, 0.68], [0.0, 9.616, 0.68], [0.0, 13.462, 0.68], [3.846, 5.77, 0.68], [3.846, 9.616, 0.68], [-1.923, 1.923, 2.04], [-1.923, 5.77, 2.04], [1.923, 13.462, 2.04], [-5.77, 9.616, 2.04], [1.923, 5.77, 2.04], [1.923, 9.616, 2.04], [-1.923, 9.616, 2.04], [5.77, 5.77, 2.04], [-1.923, 3.846, 3.4], [-1.923, 7.693, 3.4], [-5.77, 7.693, 3.4], [1.923, 3.846, 3.4], [1.923, 7.693, 3.4], [1.923, 11.539, 3.4], [-1.923, 11.539, 3.4], [5.77, 7.693, 3.4], [0.0, 0.0, 4.76], [0.0, 3.846, 4.76], [-3.846, 3.846, 4.76], [-3.846, 7.693, 4.76], [3.846, 3.846, 4.76], [3.846, 7.693, 4.76], [0.0, 7.693, 4.76], [0.0, 11.539, 4.76], [-6.202, 7.964, 6.931], [-0.202, 1.955, 6.147], [-0.07, 5.766, 6.136], [-3.858, 5.742, 6.179], [-3.848, 9.642, 6.164], [3.831, 5.745, 6.129], [3.881, 9.603, 6.117], [0.056, 9.647, 6.069], [0.017, 13.434, 6.109], [1.876, 5.14, 7.284], [1.85, 2.711, 7.279], [5.788, 5.768, 7.388], [-1.828, 9.788, 7.403], [1.964, 9.617, 7.454], [1.894, 13.224, 7.588], [5.589, 9.676, 7.724], [-2.157, 5.566, 7.825], [-6.127, 7.143, 9.31], [0.042, 6.011, 8.629], [-1.46, 7.984, 8.76], [-1.542, 11.678, 8.802], [5.679, 7.605, 8.758], [0.16, 1.42, 8.593], [1.171, 8.045, 8.939], [2.329, 11.309, 9.059], [-2.954, 3.693, 9.151], [0.758, 3.785, 9.28], [-3.612, 7.051, 9.432], [0.025, 12.21, 10.621], [-4.379, 5.244, 10.74], [3.912, 9.754, 10.785], [-1.166, 5.82, 10.815], [4.57, 7.022, 10.766], [7.284, 7.713, 10.776], [1.405, 6.302, 10.819], [-0.71, 2.622, 10.852], [-2.623, 11.739, 10.838], [-4.919, 8.327, 11.011], [0.723, 9.219, 10.876], [-1.876, 8.733, 10.949], [2.266, 3.43, 10.947], [2.026, 11.119, 11.593], [-2.563, 3.977, 11.66], [2.67, 8.123, 11.88], [-3.156, 6.916, 11.932], [1.443, 14.08, 11.71], [-3.697, 9.952, 12.052], [3.325, 5.28, 11.945], [0.986, 1.605, 12.197], [-1.426, 13.522, 12.034], [0.37, 4.497, 12.112], [-0.833, 10.524, 12.13], [5.638, 8.778, 12.14], [-0.225, 7.499, 12.282], [-4.385, 5.18, 13.582], [3.866, 9.93, 13.634], [0.358, 12.311, 13.621], [-4.944, 8.131, 13.736], [-1.416, 5.738, 13.726], [0.952, 9.335, 13.706], [7.447, 7.552, 13.726], [2.146, 3.42, 13.755], [-0.828, 2.81, 13.751], [4.496, 6.963, 13.702], [-2.594, 11.735, 13.727], [1.548, 6.336, 13.744], [-1.997, 8.731, 13.785], [2.134, 11.123, 14.995], [-2.634, 3.991, 15.025], [2.721, 8.151, 15.056], [-3.196, 6.933, 15.081], [-6.148, 6.348, 15.021], [-3.775, 9.93, 15.115], [0.955, 1.622, 15.189], [3.32, 5.198, 15.112], [0.348, 4.585, 15.16], [-0.805, 10.532, 15.148], [-1.414, 13.479, 15.129], [5.667, 8.741, 15.162], [-0.234, 7.547, 15.232], [-1.44, 5.757, 16.638], [-2.024, 8.731, 16.642], [-4.966, 8.127, 16.625], [2.129, 3.415, 16.649], [1.55, 6.368, 16.647], [0.965, 9.342, 16.622], [0.368, 12.291, 16.606], [-2.599, 11.694, 16.636], [4.494, 6.965, 16.632], [3.884, 9.926, 16.602], [-4.386, 5.175, 16.59], [7.457, 7.55, 16.633], [-0.844, 2.821, 16.642], [-0.242, 7.547, 18.145], [-0.827, 10.502, 18.113], [-3.794, 9.91, 18.098], [3.315, 5.186, 18.098], [2.721, 8.15, 18.097], [2.131, 11.105, 18.09], [-6.154, 6.36, 18.072], [-1.412, 13.472, 18.104], [5.67, 8.742, 18.133], [-2.619, 3.997, 18.096], [-3.208, 6.944, 18.108], [0.939, 1.638, 18.137], [0.342, 4.598, 18.133], [-1.436, 5.766, 19.612], [-2.024, 8.716, 19.59], [-4.979, 8.132, 19.584], [2.115, 3.416, 19.592], [1.533, 6.37, 19.599], [0.956, 9.329, 19.59], [0.364, 12.278, 19.575], [-2.604, 11.689, 19.569], [4.495, 6.971, 19.585], [3.899, 9.924, 19.602], [-4.379, 5.174, 19.6], [7.454, 7.566, 19.59], [-0.84, 2.828, 19.612]]}}], "notes_on_the_results": {"notes": ["at hole barriers under 0.25 eV the Fermi level is inside r²SCAN's own valence band, whose holes may hold the barrier up", "in all of its cells the two crystals have mixed, so the interface isn't abrupt: the barrier there is that of the mixed layer found, and not of the contact's own crystal and face, and the interface energy includes the heat of that reaction, as far as this thin cell and short search let it go", "the search could add or remove atoms at the chemical potentials given, as if from a reservoir, and the interface energy includes what that gained; had the two crystals been their only source, with pure elements left over, the same cells would give 0.25 J/m², or less if those elements reacted in turn"]}, "run_times": ["structure search with the learned potential PET-MAD, 5 runs (134 to 264 atoms): 1,155 to 2,198 s each on 16 vCPUs (AMD EPYC).", "r²SCAN relaxation in our DFT code (153 atoms): 240 s on 16 vCPUs (AMD EPYC).", "r²SCAN single point in our DFT code (153 atoms): 1,142 s on 16 vCPUs (AMD EPYC).", "r²SCAN relaxation in our DFT code (264 atoms): 493 s on 60 vCPUs (Intel Xeon).", "r²SCAN single point in our DFT code (264 atoms): 450 s on 60 vCPUs (AMD EPYC)."]}